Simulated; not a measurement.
{"formula": "Sr3P4", "space_group": "Fdd2", "property": "point defect", "of": {"defect": "C on P's site", "site": ["P", "16b", 0.0808, 0.4988, 1.002]}, "method": {"name": "HSE06 supercell at one k-point, with the atoms held where r²SCAN+rVV10 left them after a search in PBEsol, and corrected for its size", "program": "VASP 6.6.1, with our DFT code for the band gap and the permittivities, and pydefect 0.10.1 for the correction", "known_error": "Only two deep acceptors' levels were checked, which were 0.06 and 0.13 eV deeper than measured."}, "notes": ["Only the nearest neighbours are listed, so longer bonds may be left out."], "caution": "Some of these results are doubtful; see the notes after them.", "structure": {"cell": {"a": 14.26, "b": 17.33, "c": 5.833}, "sites": [["Sr", "8a", 0, 0, 0], ["Sr", "16b", 0.0022, 0.1684, 0.5048], ["P", "16b", 0.0808, 0.4988, 1.002], ["P", "16b", 0.0915, 0.1726, 0.9948]], "relaxed_in": "r²SCAN+rVV10", "starting_structure": "a measured one from the Crystallography Open Database"}, "values": {"host_band_gap_eV": 1.5, "stable_charges": [1, 0, -1], "transition_levels": [{"charges": "+1/0", "above_valence_band_eV": 0.99, "below_conduction_band_eV": 0.5}, {"charges": "0/-1", "above_valence_band_eV": 1.31, "below_conduction_band_eV": 0.19}]}, "ground_state": {"method": "r²SCAN+rVV10", "program": "our DFT code", "energy_above_hull_meV_per_atom": 0, "magnetic_order": "none"}, "notes_on_the_results": {"notes": ["Charges from +1 to −1 were calculated, in a supercell of 56 atoms whose images lie 11.7 Å apart. There, at one mean-value k-point, away from Γ, VASP relaxed eight defect structures with PBEsol, and then, with r²SCAN+rVV10, the best at each charge that the defect held. A relaxation stops, often at its first step in the second functional, once it is predicted to gain under 4 meV more in the first or 8 meV in the second, and that gain is counted. One that runs out of steps may have up to 50 meV left. The size correction (after Kumagai and Oba) uses a static permittivity of 12.3 to 16.3 by axis. Of two sites it is on the one that is lowest at a charge of −1, by 0.38 eV in PBEsol. Its other charges were started only there, and on another site its levels may differ.", "VASP then ran HSE06 on four of the defect's structures and on the perfect cell, with the atoms held. Those are the states that were stable in r²SCAN or might become so, and the hybrid hasn't tested any other charge. The valence-band top is the perfect cell's highest level, moved by r²SCAN's step from its k-point to the true top, and the gap of 1.5 eV is HSE06's by our DFT code.", "As the Fermi level rises through the gap, the defect's charge goes from +1 to 0, then −1. (+1/0) lies 0.99 eV above the valence-band top and 0.50 eV below the conduction-band bottom. (0/−1) lies 1.31 eV above the valence-band top and 0.19 eV below the conduction-band bottom.", "Counting from the valence-band top, the study from r²SCAN+rVV10's energies, in the same gap, has (+1/0) at 0.86 eV; (0/−1) unsettled at 1.33 eV. That study's energy at a charge of 0 isn't plain r²SCAN's, whose self-interaction tends to spread a carrier. The trapped electron's energy is taken from its orbital, as calculated in the same structure without that carrier. Not all of that study's levels are settled.", "At a charge of −1, it has 2 P at 1.84 to 1.91 Å, where P had 2 P at 2.23 to 2.30 Å, and lies 0.3 Å off the site. At a charge of 0, with one unpaired electron and 51% of the atoms' spin on one C, it has 2 P at 1.80 Å, where P had 2 P at 2.23 to 2.30 Å, and lies 0.5 Å off the site. At a charge of +1, it has 2 P at 1.75 Å, where P had 2 P at 2.23 to 2.30 Å, and lies 0.7 Å off the site.", "With self-interaction taken out, the study in r²SCAN traps an electron 0.64 eV from the conduction-band bottom, at a charge of 0. Methods can differ by half an eV or more on such a carrier, even on one structure.", "The remaining notes are on the crystal's structure and ground state.", "At its size, the gap in r²SCAN+rVV10 is typically 20 to 40% too narrow, by our tests, and can be under half the real one."]}, "run_times": {"this_property": ["Our DFT code, r²SCAN single point, 2 runs (14 atoms): 14 s (24 k-points) and 38 s (160 k-points) on 4 vCPUs (AMD EPYC).", "Our DFT code, r²SCAN single point with band energies (14 atoms, 24 k-points, bands at 45 k-points): 9 s on 16 vCPUs (AMD EPYC).", "Our DFT code, r²SCAN single point with band energies, 3 runs (14 atoms): from 17 s (24 k-points, bands at 15 k-points) to 23 s (24 k-points, bands at 26 k-points) on 4 vCPUs (AMD EPYC), summing to 60 s.", "Our DFT code, HSE06 single point with band energies (14 atoms, 75 k-points, bands at 4 k-points): 4.7 min on 16 vCPUs (AMD EPYC).", "Our DFT code, r²SCAN DFPT Γ-point phonons, permittivity and Born charges with their ground state (14 atoms, 81 k-points, further k-points of its own for the field's response): 76 s on 16 vCPUs (AMD EPYC).", "pydefect, finite-size charge corrections, 18 runs: 2 to 3 s each on 4 vCPUs (AMD EPYC), summing to 40 s.", "Its runs, timed or not, include those on the perfect crystal, and the semilocal search for the defect's structures."]}}